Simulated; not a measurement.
{"formula": "Rb3CaMg2F9", "space_group": "P-3m1", "property": "band gap", "method": {"name": "HSE06, without phonons or spin–orbit coupling, but for the values that name the coupling", "program": "dft"}, "values": {"band_gap_eV": 9.35, "gap_type": "indirect", "valence_top_at": "A", "conduction_bottom_at": "Γ", "least_direct_gap_eV": 9.43, "least_direct_gap_at": "Γ", "band_gap_with_spin_orbit_eV": 9.34}, "structure": {"cell": {"a": 5.902, "c": 7.256}, "sites": [["Rb", "1a", 0, 0, 0], ["Rb", "2d", "1/3", "2/3", 0.331], ["Ca", "1b", 0, 0, 0.5], ["Mg", "2d", "1/3", "2/3", 0.8446], ["F", "3e", 0.5, 0, 0], ["F", "6i", 0.176, 0.824, 0.6818]], "relaxed_in": "r²SCAN", "starting_structure": "a calculated one from the Alexandria database"}, "ground_state": {"method": "r²SCAN", "program": "dft", "energy_above_hull_meV_per_atom": 3, "band_gap_eV": 8.07, "magnetic_order": "none"}, "notes_on_the_results": {"notes": ["The gap with spin–orbit coupling is HSE06's, less the 0.01 eV that the coupling takes from the gap in r²SCAN on this structure."], "on_the_method": {"known_error": "In our tests on 19 halides to which it gave over 6 eV, HSE06 was 2 eV narrower than the measured gap on average."}}, "run_times": {"this_property": ["HSE06 single point with band energies (15 atoms, 36 k-points, bands at 3 k-points): 23 s on 16 vCPUs (Intel Xeon).", "r²SCAN+SOC single point with band energies (15 atoms, 4×4×4 k-mesh, with a search for the band edges over many further k-points): 10 s on 16 vCPUs (Intel Xeon).", "Together these used 8.8 vCPU-minutes.", "Of these, the runs added for a study of the band edges with spin–orbit coupling (methods run: r²SCAN+SOC) used 2.7 vCPU-minutes.", "A calculation may also rest on runs that weren't added for it."]}}